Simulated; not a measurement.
{"series": "P adatoms on free-standing monolayers", "what_changes": "the monolayer", "about": "These values are gathered from the members' own records, and the series may have further members that aren't given here. A pair of members is compared in the methods that have both. The methods disagree on it if two put it in opposite orders, each by more than any stated margin, and it's otherwise too close to tell if one is within that margin. Signs are counted likewise. A percentage is null where the mean size is within the margin. Agreement between methods doesn't show that they're right.", "quantities": [{"quantity": "barrier for hopping, in the easiest direction, in eV"}, {"quantity": "adsorption energy, in eV", "methods_and_checks": ["Plane-wave PAW in the DFT code. Sites and paths were searched on a learned potential that was corrected to each member's first method, and were converged in every semilocal one, while any hybrid's values are single points. An adsorption energy is from the clean slab and the free atom, and is negative where the atom binds. Against 26 measured adsorption energies of metal atoms, nearly all on metals, r²SCAN+rVV10's median error is 26% (0.53 eV; always guessing the measured median gives 15%), and it binds too strongly in 21. That misses our mark of 10%."], "members": [{"member": "graphene", "note": "Its own record lists a doubt.", "r²SCAN+rVV10": -0.135, "rev-vdW-DF2": -0.157, "PBEsol": -0.167}, {"member": "monolayer 1T-HfSe₂", "note": "Its own record lists a doubt, and the adatom is only metastable on the surface. A rearranged structure has an adsorption energy of -1.45 eV in r²SCAN+rVV10.", "r²SCAN+rVV10": -1.134, "rev-vdW-DF2": -1.516, "PBEsol": -1.975, "HSE06+D3(BJ)": -1.335}, {"member": "monolayer 1T-HfS₂", "r²SCAN+rVV10": -1.166, "rev-vdW-DF2": -1.403, "PBEsol": -1.678, "HSE06+D3(BJ)": -1.348}, {"member": "monolayer 1T-PtSe₂", "note": "Its own record lists a doubt, and the adatom is only metastable on the surface.", "r²SCAN+rVV10": -1.841, "rev-vdW-DF2": -2.057, "PBEsol": -2.33, "HSE06+D3(BJ)": -2.034}, {"member": "monolayer 1T-PtS₂", "note": "Its own record lists a doubt.", "r²SCAN+rVV10": -1.835, "rev-vdW-DF2": -2.032, "PBEsol": -2.275, "HSE06+D3(BJ)": -2.009}, {"member": "monolayer 1T-SnS₂", "note": "Its own record lists a doubt.", "r²SCAN+rVV10": -1.254, "rev-vdW-DF2": -1.969, "PBEsol": -2.168, "HSE06+D3(BJ)": -1.247}, {"member": "monolayer 1T-ZrS₂", "note": "Its own record lists a doubt.", "r²SCAN+rVV10": -1.456, "rev-vdW-DF2": -1.752, "PBEsol": -2.206, "HSE06+D3(BJ)": -1.657}, {"member": "monolayer MoSe₂", "r²SCAN+rVV10": -0.524, "rev-vdW-DF2": -0.677, "PBEsol": -0.788, "HSE06+D3(BJ)": -0.669}, {"member": "monolayer MoS₂", "r²SCAN+rVV10": -0.777, "rev-vdW-DF2": -0.927, "PBEsol": -1.03, "HSE06+D3(BJ)": -0.873}, {"member": "monolayer MoTe₂", "r²SCAN+rVV10": -0.686, "rev-vdW-DF2": -0.817, "PBEsol": -0.952, "HSE06+D3(BJ)": -0.855}, {"member": "monolayer WSe₂", "note": "Its own record lists a doubt.", "r²SCAN+rVV10": -0.36, "rev-vdW-DF2": -0.52, "PBEsol": -0.631, "HSE06+D3(BJ)": -0.525}, {"member": "monolayer WS₂", "note": "Its own record lists a doubt.", "r²SCAN+rVV10": -0.569, "rev-vdW-DF2": -0.724, "PBEsol": -0.834, "HSE06+D3(BJ)": -0.686}, {"member": "monolayer h-BN", "note": "Its own record lists a doubt.", "r²SCAN+rVV10": -0.134, "rev-vdW-DF2": -0.154, "PBEsol": -0.231, "HSE06+D3(BJ)": -0.171}], "agreement": {"margin": 0.02, "all methods": {"on_each_member's_sign": {"agree": 13, "disagree": 0}, "on_each_pair's_order": {"agree": 70, "disagree": 4, "too_close_to_tell": 4}}, "rev-vdW-DF2 against r²SCAN+rVV10": {"on_each_member's_sign": {"agree": 13, "disagree": 0}, "on_each_pair's_order": {"agree": 74, "disagree": 2, "too_close_to_tell": 2}, "mean_difference": -0.218, "mean_absolute_difference_as_percent_of_the_mean_size": 23.9, "mean_absolute_difference_in_changes_between_members_as_percent_of_their_mean_size": 26.2}, "PBEsol against r²SCAN+rVV10": {"on_each_member's_sign": {"agree": 13, "disagree": 0}, "on_each_pair's_order": {"agree": 75, "disagree": 1, "too_close_to_tell": 2}, "mean_difference": -0.415, "mean_absolute_difference_as_percent_of_the_mean_size": 45.4, "mean_absolute_difference_in_changes_between_members_as_percent_of_their_mean_size": 45.9}, "HSE06+D3(BJ) against r²SCAN+rVV10": {"on_each_member's_sign": {"agree": 12, "disagree": 0}, "on_each_pair's_order": {"agree": 60, "disagree": 2, "too_close_to_tell": 4}, "mean_difference": -0.139, "mean_absolute_difference_as_percent_of_the_mean_size": 14.4, "mean_absolute_difference_in_changes_between_members_as_percent_of_their_mean_size": 11.1}}}]}